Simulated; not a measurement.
{"formula": "Y3Mg11", "space_group": "Immm", "property": "relaxed structure and formation energy", "method": {"name": "r²SCAN", "program": "dft", "known_error": "On alloys and other crystals with few anions or none in our tests, it missed measured formation enthalpies by 0.05 eV per atom and volumes by 1.5% on average. Its competing phases and elements may have used any of our builds. Put on one zero, their energies agreed within 0.13 meV per atom in nine of ten, but about one magnetic run in fifty ended in another state."}, "notes": ["A learned potential took the relaxation's first steps, and DFT finished it. No distortion of lower symmetry was looked for, except any that an order of spins or orbitals brings, so the crystal may be unstable against one.", "The hull is built from a list of measured and predicted phases of these elements, in the same method. Most of those were relaxed by a learned potential and then loosely by DFT, which in a few left the potential's cell as it was.", "In our tests the cohesive energies of 22 transition metals missed by 0.4 eV per atom on average, and a compound carries its elements' errors in proportion.", "The states at the Fermi level are averaged over about 0.1 eV.", "A label such as Y1 counts that element's sites, in the structure's order.", "The formation energy is relative to hcp Y (ferromagnetic in r²SCAN, unlike the real metal; the moments lower that metal by about 40 meV per Y atom) and hcp Mg.", "Our list of phases has no other structure of this formula, so none was compared."], "structure": {"cell": {"a": 4.942, "b": 11.266, "c": 12.748}, "sites": [["Y", "2a", 0, 0, 0], ["Y", "4i", 0, 0, 0.2839], ["Mg", "2d", 0.5, 0, 0.5], ["Mg", "4h", 0, 0.1575, 0.5], ["Mg", "8l", 0, 0.2727, 0.1461], ["Mg", "8l", 0, 0.3728, 0.3667]], "relaxed_in": "r²SCAN", "before_relaxation": {"source": "a calculated one from the Alexandria database", "space_group": "Immm", "cell": {"a": 4.976, "b": 11.258, "c": 12.739}, "sites": [["Y", "2a", 0, 0, 0], ["Y", "4i", 0, 0, 0.282], ["Mg", "2d", 0.5, 0, 0.5], ["Mg", "4h", 0, 0.1552, 0.5], ["Mg", "8l", 0, 0.2731, 0.1451], ["Mg", "8l", 0, 0.3724, 0.3665]]}}, "values": {"formation_energy_eV_per_atom": -0.028, "energy_above_hull_meV_per_atom": 60, "cohesive_energy_eV_per_atom": 2.26, "band_gap_eV": 0.0, "states_at_fermi_level_per_eV_per_atom": 0.65, "unenhanced_sommerfeld_coefficient_mJ_per_K2_per_mol_of_atoms": 1.53, "density_g_per_cm3": 2.5, "volume_Å3_per_atom": 25.35, "magnetic_order": "none", "dimensions_of_bonding": 3, "is_polar": false, "nearest_neighbours_Å": {"Mg–Mg": 2.87, "Y–Mg": 3.28}, "neighbours": {"Y1": "12 Mg (8 at 3.32 and 4 at 3.59 Å) and 2 Y at 3.62 Å", "Y2": "14 Mg at 3.28 to 3.70 Å and 1 Y at 3.62 Å", "Mg1": "8 Mg (4 at 3.04 and 4 at 3.17 Å) and 4 Y at 3.70 Å", "Mg2": "9 Mg at 2.96 to 3.55 Å and 2 Y at 3.28 Å", "Mg3": "9 Mg (6 at 2.97 to 3.19 and 3 at 3.66 to 3.72 Å) and 4 Y (1 at 3.54, 1 at 3.59 and 2 at 3.67 Å)", "Mg4": "6 Mg (5 at 2.87 to 3.03 and 1 at 3.40 Å) and 4 Y (2 at 3.32 and 2 at 3.44 Å)"}, "lowest_mixture_of_other_formulas": [{"formula": "Y2Mg7", "space_group": "Cmcm", "share_of_atoms": 0.964, "formation_energy_eV_per_atom": -0.092, "structure_is_by_analogy": true}, {"formula": "Mg", "share_of_atoms": 0.036}], "energy_above_that_mixture_meV_per_atom": 60}, "notes_on_the_results": {"notes": ["The relaxed crystal is itself among the listed phases, one from Alexandria.", "No lower state came from starting with parallel or opposed spins."]}, "run_times": {"relaxation_and_ground_state": ["The learned potential PET-MAD, first guess at the structure, which DFT may not use (14 atoms): 15 s on 4 vCPUs (Intel Xeon).", "r²SCAN single point, 12 runs: from 9 s (14 atoms, 144 k-points, light settings) to 1.9 min (28 atoms, 72 k-points, spin-polarised, light settings) on 4 vCPUs, summing to 8.2 min.", "r²SCAN relaxation, 2 runs (14 atoms): 20 s (288 k-points, 3 steps) and 48 s (135 k-points, 5 steps) on 4 vCPUs.", "r²SCAN single point with band energies (14 atoms, 135 k-points, bands at 114 k-points): 46 s on 4 vCPUs (Intel Xeon Platinum 8488C).", "Together these used 41 vCPU-minutes."]}}